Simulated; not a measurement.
{"formula": "CaSc3S4", "space_group": "Cmmm", "property": "plasma frequency and Fermi velocity", "method": {"name": "r²SCAN", "program": "The DFT code and BoltzTraP2 26.3.1", "known_error": "In our tests on 28 metals, its plasma frequencies missed the measured ones by 13% in the median and were mostly too high, most of all in the magnets Fe and FeSn, at 1.7 and 2.6 times the measured."}, "notes": ["BoltzTraP2 interpolated the bands from 4333 irreducible k-points. The sums over the Fermi surface are at 300 K, without spin–orbit coupling. The plasma frequency is Drude's, unscreened. All electrons are taken to have one mean free path λ, which isn't calculated. Correlations that make electrons heavier are left out."], "structure": {"cell": {"a": 7.538, "b": 10.627, "c": 3.743}, "sites": [["Ca", "2a", 0, 0, 0], ["Sc", "2b", 0.5, 0, 0], ["Sc", "4f", 0.25, 0.25, 0.5], ["S", "4h", 0.2615, 0, 0.5], ["S", "4i", 0, 0.2555, 0]], "relaxed_in": "r²SCAN", "starting_structure": "a calculated one from the Alexandria database"}, "values": {"plasma_frequency_eV": 4.7, "rms_fermi_velocity_1e5_m_per_s": 5.76, "resistivity_times_mean_free_path_1e-16_ohm_m2": 13.7, "lowest_plasma_frequency_eV": 4.59, "highest_plasma_frequency_eV": 4.89, "resistivity_times_mean_free_path_along_best_axis_1e-16_ohm_m2": 13.0, "resistivity_times_mean_free_path_along_worst_axis_1e-16_ohm_m2": 14.2}, "ground_state": {"method": "r²SCAN", "program": "dft", "energy_above_hull_meV_per_atom": 52, "magnetic_order": "none"}, "notes_on_the_results": {"notes": ["The plasma frequency is 4.89 eV along c, 4.63 along b and 4.59 along a, with a root mean square of 4.70. On their own k-mesh, these sums have 0.48 states per eV and atom at the Fermi level.", "The resistivity times λ is 13.0 × 10⁻¹⁶ Ω m² along c, 14.0 along b and 14.2 along a, with a harmonic mean of 13.7."]}, "run_times": {"this_property": ["r²SCAN single point with band energies (8 atoms, 324 k-points, bands at 96 k-points): 17 s on 4 vCPUs (AMD EPYC).", "r²SCAN single point with band energies, 9 runs (8 atoms, 324 k-points): from 7 s (bands at 320 k-points) to 38 s (bands at 2,166 k-points) on 16 vCPUs, summing to 2.4 min.", "BoltzTraP2, band interpolation and Boltzmann transport, 4 runs (8 atoms, 5 bands): from 7 s (96 irreducible k-points) to 19 s (1,539 irreducible k-points) on 4 vCPUs (AMD EPYC), summing to 41 s.", "BoltzTraP2, band interpolation and Boltzmann transport (8 atoms, 5 bands, 4,333 irreducible k-points): 59 s on 32 vCPUs (AMD EPYC).", "Together these used 73 vCPU-minutes."]}}